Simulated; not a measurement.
{"formula": "HgCl2", "space_group": "Pnma", "property": "an insulator's gap by self-consistent GW, with excitons in the screening", "method": {"name": "QSGW with the vertex, starting from the crystal as relaxed in r²SCAN+rVV10", "program": "VASP 6.6.1; our DFT code", "as_run": ["QSGW with the vertex, by VASP on top of our DFT code's G₀W₀, on the structure that r²SCAN+rVV10 relaxed in our DFT code, without spin–orbit coupling or phonons. Starting from HSE06, the levels and orbitals are iterated in both G and the screening, first plainly and then with the attraction between electrons and holes in the screening."], "by_quantity": ["band gap, least direct gap: QSGW with the vertex"], "in_general": "Quasiparticle self-consistent GW, with a vertex that adds the attraction between electrons and holes to its screening, and so removes most of plain QSGW's excess. A like method missed measured gaps by 0.3 eV on average over 101 crystals (Großmann and colleagues, 2025). Spin–orbit coupling and phonons, which both narrow gaps, are left out. Our DFT code calculates the first step and VASP the further cycles. Our own scripts extrapolate the first step in plane waves and k-points, add the cycles' change, corrected for their coarse mesh, and interpolate onto denser bands.", "caveats": ["The vertex's step is from 6 k-points, with 52 filled bands and 32 empty ones. The numerical error is about ±0.32 eV, its largest part from the vertex's bands and cycles."]}, "notes": ["QSGW with the vertex, by VASP on top of our DFT code's G₀W₀, on the structure that r²SCAN+rVV10 relaxed in our DFT code, without spin–orbit coupling or phonons. Starting from HSE06, the levels and orbitals are iterated in both G and the screening, first plainly and then with the attraction between electrons and holes in the screening.", "The attraction between electrons and holes makes the electrons screen more strongly, and that is what narrows the gap."], "structure": {"cell": {"a": 12.642, "b": 5.863, "c": 4.269}, "sites": [["Hg", "4c", 0.1249, 0.25, 0.0462], ["Cl", "4c", 0.2676, 0.25, 0.3831], ["Cl", "4c", 0.4833, 0.25, 0.7941]], "relaxed_in": "r²SCAN+rVV10", "starting_structure": "a measured one from the Crystallography Open Database"}, "values": {"band_gap_by_QSGW_with_the_vertex_in_eV": 5.63, "least_direct_gap_by_QSGW_with_the_vertex_in_eV": 5.63}, "notes_on_the_results": {"notes": ["Band gap by QSGW with the vertex: 5.63 eV, direct, at Γ.", "Between the two edge states HSE06 gives a gap of 4.13 eV, one step of GW from it gives 5.52, QSGW gives 6.08 and QSGW with the vertex gives 5.63.", "Spin–orbit coupling changes r²SCAN's gap by under 0.02 eV, which isn't included."], "on_the_method": {"uncertainty_of_the_calculation": {"band gap": "0.32 eV"}}}, "run_times": {"this_calculation": ["Our DFT code, G₀W₀@HSE06 quasiparticle energies with their ground state (12 atoms, 8 k-points, 787 bands, 100 eV screening cutoff): 63 min on 4 vCPUs (AMD EPYC).", "Our DFT code, G₀W₀@HSE06 quasiparticle energies with their ground state (12 atoms, 18 k-points, 787 bands, 100 eV screening cutoff): 16 min on 16 vCPUs (Intel Xeon).", "Our DFT code, G₀W₀@r²SCAN quasiparticle energies with their ground state, 2 runs (12 atoms, 4 k-points): 2.3 min (787 bands, 100 eV screening cutoff) and 4.3 min (841 bands, 105 eV screening cutoff) on 4 vCPUs (Intel Xeon).", "Our DFT code, G₀W₀@r²SCAN quasiparticle energies with their ground state (12 atoms, 4 k-points, 1,591 bands, 165 eV screening cutoff): 3.2 min on 16 vCPUs (AMD EPYC).", "Our DFT code, G₀W₀@r²SCAN quasiparticle energies with their ground state (12 atoms, 4 k-points, 3,081 bands, 260 eV screening cutoff): 10 min on 60 vCPUs (AMD EPYC).", "Our DFT code, r²SCAN+rVV10 single point with band energies, 2 runs (12 atoms, 32 k-points): 14 s (bands at 1 k-point) and 15 s (bands at 8 k-points) on 4 vCPUs (Intel Xeon).", "Our DFT code, r²SCAN single point, 2 runs (12 atoms): 5 s (32 k-points) and 15 s (150 k-points) on 4 vCPUs.", "Our DFT code, r²SCAN single point with band energies (12 atoms, 32 k-points, bands at 72 k-points): 7 s on 16 vCPUs (AMD EPYC).", "Our DFT code, r²SCAN single point with band energies (12 atoms, 32 k-points, bands at 4 k-points): 10 s on 4 vCPUs (Intel Xeon).", "Our DFT code, r²SCAN+SOC single point with band energies (12 atoms, 32 k-points, with a search for the band edges over many further k-points): 96 s on 16 vCPUs (AMD EPYC)."]}}